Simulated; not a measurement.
{"formula": "AgZnGa", "space_group": "I4mm", "property": "Bader charges", "method": {"name": "r²SCAN, with Bader's analysis of the density", "program": "our DFT code", "known_error": "In our tests on over 100 crystals, our DFT code's and VASP's mean charges of an element differed by 0.01 e in the median, and by about 0.3 e at most, in perchlorates, where our DFT code's match a calculation with all the electrons."}, "notes": ["A Bader charge is not an oxidation state: in a salt it's usually smaller, and in an alloy it also counts how the atoms share the space.", "Our own script averages the atoms' charges, and gives any maximum of the density on a bond between two like atoms of a non-metal or metalloid to those atoms.", "Electrons between the atoms, as in an electride, count as an atom's unless the density has a maximum there."], "values": {"mean_charges_e": {"Ag": -0.32, "Zn": 0.2, "Ga": 0.12}, "mean_basin_volumes_Å3": {"Ag": 18.6, "Zn": 14.3, "Ga": 16.1}}, "structure": {"cell": {"a": 3.483, "c": 8.077}, "sites": [["Ag", "2a", 0, 0, 0], ["Zn", "2a", 0, 0, 0.3353], ["Ga", "2a", 0, 0, 0.6674]], "relaxed_in": "r²SCAN", "starting_structure": "a calculated one from the Alexandria database"}, "ground_state": {"method": "r²SCAN", "program": "our DFT code", "energy_above_hull_meV_per_atom": 75, "magnetic_order": "none"}, "run_times": {"this_property": ["Our DFT code, r²SCAN single point with Bader charges (3 atoms, 4,500 k-points): 40 s on 4 vCPUs (Intel Xeon)."]}}